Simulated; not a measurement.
{"formula": "SiPN3", "space_group": "Cc", "property": "Bader charges", "method": {"name": "r²SCAN, with Bader's analysis of the density", "program": "our DFT code", "known_error": "In our tests on over 100 crystals, our DFT code's and VASP's mean charges of an element differed by 0.01 e in the median, and by about 0.3 e at most, in perchlorates, where our DFT code's match a calculation with all the electrons."}, "notes": ["Sites are numbered by element in the order of the structure's list, and are given only where an element's atoms differ by 0.05 e or more.", "A Bader charge is not an oxidation state: in a salt it's usually smaller, and in an alloy it also counts how the atoms share the space.", "Our own script averages the atoms' charges, and gives any maximum of the density on a bond between two like atoms of a non-metal or metalloid to those atoms.", "The remaining notes are on the crystal's structure and ground state.", "The gap in r²SCAN is typically 20 to 30% too narrow, by our tests."], "caution": "The crystal's structure or ground state is in some doubt; see the notes after the results.", "structure": {"cell": {"a": 5.249, "b": 9.133, "c": 9.361, "beta": 90.18}, "sites": [["Si", "4a", 0, 0.1593, 0], ["Si", "4a", 0.1761, 0.3388, 0.2485], ["P", "4a", 0.0059, 0.1713, 0.4949], ["P", "4a", 0.1845, 0.331, 0.7462], ["N", "4a", 0.0749, 0.011, 0.4651], ["N", "4a", 0.1056, 0.4897, 0.7161], ["N", "4a", 0.2097, 0.2894, 0.4254], ["N", "4a", 0.222, 0.279, 0.919], ["N", "4a", 0.4612, 0.2844, 0.6749], ["N", "4a", 0.4698, 0.2848, 0.1693]], "relaxed_in": "r²SCAN", "starting_structure": "a calculated one from the Alexandria database"}, "values": {"mean_charges_e": {"Si": 3.23, "P": 3.62, "N": -2.28}, "charges_of_unlike_sites_e": {"N1": -2.24, "N2": -2.24, "N3": -2.35, "N4": -2.26, "N5": -2.35, "N6": -2.26}, "mean_basin_volumes_Å3": {"Si": 3.1, "P": 3.5, "N": 16.5}}, "ground_state": {"method": "r²SCAN", "program": "our DFT code", "energy_above_hull_meV_per_atom": 17, "magnetic_order": "none"}, "notes_on_the_results": {"notes": ["The remaining notes are on the crystal's structure and ground state.", "Another structure of this formula, one from the Materials Project in space group P2_1, lies 8 meV per atom below the crystal."]}, "run_times": {"this_property": ["Our DFT code, r²SCAN single point with Bader charges (20 atoms, 160 k-points): 15 s on 16 vCPUs (AMD EPYC)."]}}